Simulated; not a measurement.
{"formula": "Pb4EuSb3O13", "space_group": "Cm", "property": "magnetic ground state among collinear orders", "method": {"name": "r²SCAN", "program": "dft", "known_error": "On compounds whose moments are Eu's in our tests, it told rightly whether a magnet has a net moment or is an antiferromagnet in 40 of 65, gave a net moment to 25 of the 51 antiferromagnets, and gave moments to all 6 that have no magnetic order. Its competing phases and elements may have used any of our builds. Put on one zero, their energies agreed within 0.13 meV per atom in nine of ten, but about one magnetic run in fifty ended in another state."}, "notes": ["The moments are spins alone, and a site's is that within a sphere whose radius is about 0.4 of its atom's shortest bond.", "A label such as O2 counts that element's sites, in the structure's order.", "The values with spin–orbit coupling rest on a further run, with no atom moved and the spins started along c. All the others leave it out.", "r²SCAN puts Eu's filled 4f levels too high, which narrows the gap of a compound of divalent Eu or closes it, and its volume can be 5% too small. It also binds trivalent Eu too weakly, by about 0.6 eV for each Eu atom beyond its usual error, in our test against measurement.", "Beside the open 4f shell of trivalent Ce, Eu or Yb, the gap in r²SCAN usually opens at the 4f levels, and was 4 to 8 times too narrow in our tests on five oxides."], "caution": "Some of these results are doubtful; see the notes after them.", "values": {"magnetic_order": "ferromagnetic", "kind_of_order_is_decided_in_this_method": false, "net_moment_μB_per_formula_unit": 6.0, "magnetisation_T": 0.22, "site_moments_μB": {"Eu": 5.93, "O2": -0.03}, "with_spin_orbit": {"sizes_of_spin_moments_μB": {"Eu": 5.9}, "net_spin_moment_μB_per_formula_unit": 5.98}, "without_it_on_the_same_k_points": {"sizes_of_spin_moments_μB": {"Eu": 5.93}, "net_spin_moment_μB_per_formula_unit": 6.0}, "list_of_orders_from_another_structure_or_filling": [{"order": "parallel spins", "energy_meV_per_magnetic_atom": 0}, {"order": "spins opposed in none of the Eu–Eu pairs at 7.57 Å and all at 7.64 Å", "energy_meV_per_magnetic_atom": 0.0}, {"order": "spins opposed in all of the Eu–Eu pairs at 7.57 Å and none at 7.64 Å", "energy_meV_per_magnetic_atom": 0.1}, {"order": "spins opposed in all of the Eu–Eu pairs at 7.57 Å and all at 7.64 Å", "energy_meV_per_magnetic_atom": 0.1}]}, "structure": {"cell": {"a": 13.098, "b": 7.596, "c": 7.658, "beta": 125.01}, "sites": [["Pb", "2a", 0, 0, 0], ["Pb", "2a", 0.0162, 0, 0.5152], ["Pb", "4b", 0.256, 0.2547, 0.4794], ["Eu", "2a", 0.5079, 0, 0.499], ["Sb", "2a", 0.5061, 0, 0.9975], ["Sb", "4b", 0.2556, 0.2505, 0.9984], ["O", "2a", 0.1954, 0, 0.9585], ["O", "2a", 0.4252, 0, 0.6914], ["O", "2a", 0.5956, 0, 0.3104], ["O", "2a", 0.8141, 0, 0.0275], ["O", "2a", 0.8867, 0, 0.6356], ["O", "4b", 0.1229, 0.3051, 0.0445], ["O", "4b", 0.1404, 0.2748, 0.6912], ["O", "4b", 0.3677, 0.2276, 0.3099], ["O", "4b", 0.3929, 0.1964, 0.9626]], "relaxed_in": "r²SCAN", "starting_structure": "a guess, made by putting other elements into another crystal's structure, and relaxing or resizing it with learned potentials"}, "ground_state": {"method": "r²SCAN", "program": "dft", "energy_above_hull_meV_per_atom": 0}, "notes_on_the_results": {"notes": ["By their coarse meshes of k-points, the list's energies can be several meV off.", "The runs in the list of orders had another structure, spin state or filling of the orbitals than the ground state, so their energies don't measure the coupling of its spins.", "The crystal's relaxation began in space group R3m with 21 atoms in the primitive cell, and didn't keep that symmetry.", "Its Eu has a moment of about 6 μB, which marks it as trivalent, or nearly so. The real trivalent ion has no moment in its ground state, since its orbital moment, which is left out here, cancels its spin. r²SCAN also puts its one empty majority-spin 4f level at or just above the Fermi level, which closes any real gap or makes it far too narrow.", "The magnetic order is undecided, since the lowest states are too close to rank with confidence. One of them has opposed spins and no net moment, and the values are for another. The spins lie 7.6 Å or more apart and hardly couple, so they would be paramagnetic at all but the lowest temperatures.", "This is the lowest state found from ten collinear starts. The list's distances and energies, per Eu, are from rougher runs with fewer k-points, on one structure close to the final one. With the two compared states relaxed and with the full k-points, the best other state lies within 0.1 meV per Eu of it. In the rougher runs, an opposed order at +0.1 meV per Eu has a gap in r²SCAN that is 0.10 eV wider than parallel spins'.", "The starting structure's symmetry leaves electrons in a partly filled degenerate level, so strains that split it were tried too, and led to this state.", "Parallel spins gain 229 meV per Eu on leaving the crystal's symmetry, under which the electrons share a degenerate level's orbitals equally. That comes from filling some of those orbitals rather than others, together with the distortion, and mostly from the filling if the atoms hardly move.", "Spin–orbit coupling, which the search of orders leaves out, splits an f shell's levels by itself, so the real crystal may gain nothing by distorting."]}}